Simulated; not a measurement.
{"compound": "Hf(C13H14Si)(NMe2)2", "formula": "C17H26HfN2Si", "g_per_mol": 465.0, "ligands_with_charges_guessed_from_their_bond_lengths": {"C13H14Si": "c1c[cH-]c([Si]2(c3cc[cH-]c3)CCC2)c1, bound by 10 C in the start", "NMe2": "C[N-]C, bound by 1 N in the start"}, "crystal": "This packing is hypothetical. The start is the measured structure of Zr(C13H14Si)(NMe2)2 (at 223 K, Peckham et al., 2001, doi:10.1021/om001023p; COD 4077259), with its Zr replaced by Hf. A real crystal of the compound, if there is one, may pack or join in another way, which would probably make it less volatile. As it's used here, it's in P-1 and is made of molecules, with 2 C17H26HfN2Si in a primitive cell.", "method": "Plane-wave PAW DFT in VASP 6.6.1, at 520 eV, without spin–orbit coupling. rev-vdW-DF2 relaxed the crystal, with its cell and in its starting symmetry unless a mode at Γ proved clearly unstable, and the free molecule. r²SCAN-D4, r²SCAN+rVV10 and, in all but the dearest crystals, PBE0-D4 are single points on those structures. The compound is taken to stay this crystal and to evaporate whole: melting, other crystal forms, the loss of a ligand and decomposition weren't calculated, so a value doesn't show that it can be sublimed. Each molecule is in a cube that keeps it over 9 Å from its images, with a dipole correction. The crystal's k-mesh is 2×2×1 for its energies, in a primitive cell of 7.9×8.2×14.4 Å. PBE0's exact exchange is cut off at 7 Å in both phases. No larger or smaller molecule was tried in the vapour. Its vibrations weren't calculated, so it has no vapour pressure, and the crystal's stability is untested.", "known_errors": ["In a check against measurements, rev-vdW-DF2 met our marks for enthalpies and temperatures, but missed our mark for changes between like compounds. They're mostly halides, carbonyls, cyclopentadienyls and β-diketonates, with no amide or alkoxide. Some vibrations, single points and gases' shapes were redone after its first scores.", "On 69 measured crystals the enthalpy's mean error was 13% in rev-vdW-DF2, 13% in r²SCAN-D4, 19% in r²SCAN+rVV10 and 11% in PBE0-D4, with biases of +8%, +3%, +17% and +3%. Part of that is the measurements', as two of one compound differ by 13% on average, in the 39 that have several. In rev-vdW-DF2 the change between 92 like pairs was off by 14 kJ/mol (81% of its mean size), with the right sign in 40 of the 53 changes of 10 kJ/mol or more.", "On 29, the kelvins at which a measured pressure is reached were off by 8%, 12%, 8% and 12%, in that order of methods, and the pressures by a mean 1.0, 1.6, 1.0 and 1.7 powers of ten. For the 16 metal-organics, hypothetical packings included, log10 of the calculated pressure over the measured one averaged +1.2, +1.9, +0.1 and +2.4, and 9 M(acac)3's entropies of sublimation were 12 to 20% too high, which r²SCAN+rVV10's high enthalpies offset.", "Hypothetical packings were off by 24% in 25 enthalpies and 15% in 6 temperatures, in rev-vdW-DF2. The worst temperature, ZrBr4's, was off by -44%.", "A second DFT program, our DFT code, repeated 44 early crystals' static energies on the same structures. It differed by a mean 1.5% in r²SCAN+rVV10, but was always lower in rev-vdW-DF2: by 4 to 7% for compounds with carbon, and by up to 18% for halides.", "In small crystals, 680 eV (six tested) or finer grids (five) moved the static energies by 0.6% at most. Another 3 Å on the least vacuum and the mesh's least repeat (eleven) moved them by up to 0.3%, or 2% in SbI3. A larger cell for the vibrations moved six crystals' entropies by up to 1.6%, and their lowest optical modes by up to 7%, but in 39 whose first cell had forces of over 0.04 eV/Å it moved the entropy by up to 6%, and in 17 of those a low mode by 10 to 58%. ", "For a random 30 early molecules of over 35 atoms, a longer search of the gas's shapes, from another seed, gained at most 0.6 kJ/mol (0.3% of the static energy). "], "spin": {"net_unpaired_electrons": "0", "about": "No other spin of the crystal's own molecule was calculated."}, "sublimation": [{"change": "Hf(C13H14Si)(NMe2)2, crystal → Hf(C13H14Si)(NMe2)2, gas", "static_energy_kJ_per_mol": {"rev-vdW-DF2": 128.1, "r²SCAN-D4": 108.9, "r²SCAN+rVV10": 130.7, "PBE0-D4": 103.9, "range": "26.8 kJ/mol, 23% of their mean size"}, "enthalpy_at_298_K_kJ_per_mol_guessed_as_2RT_less": {"rev-vdW-DF2": 123.1, "r²SCAN-D4": 104.0, "r²SCAN+rVV10": 125.7, "PBE0-D4": 99.0, "range": "26.7 kJ/mol, 24% of their mean size"}}], "parts_of_the_first_static_energy_kJ_per_mol": {"parting_the_rigid_molecules_in_rev-vdW-DF2": 132.3, "their_relaxing_in_the_gas_in_rev-vdW-DF2": -4.2, "the_D4_term_of_r²SCAN-D4": 76.9, "the_D4_term_of_PBE0-D4": 124.8}, "in_rev-vdW-DF2": {"mean_bonds_Å": {"relaxed_crystal": {"Hf–N": 2.077, "Hf–C": 2.554}, "gas": {"Hf–N": 2.075, "Hf–C": 2.556}}, "crystal": {"density_g_per_cm3": 1.837, "short_contacts_between_molecules_Å": {"C···H": 2.71, "H···H": 2.2, "C···C": 3.37}, "space_group": "P-1", "hall_symbol": "-P 1", "cell_Å_and_degrees": [7.947, 8.232, 14.371, 94.723, 97.929, 114.002], "fractional_sites": "Hf 0.4320 0.8018 0.2126; Si 0.6571 0.7010 0.4007; N 0.2918 0.6387 0.0827; N 0.3814 0.0218 0.1822; C 0.1971 0.4447 0.0561; C 0.3401 0.7190 0.9981; C 0.4804 0.2081 0.2265; C 0.1899 0.9875 0.1407; C 0.8939 0.6735 0.5088; C 0.7949 0.8009 0.5252; C 0.7471 0.5265 0.4266; C 0.1262 0.5916 0.2618; C 0.1792 0.7631 0.3143; C 0.7313 0.8631 0.1425; C 0.7642 0.0282 0.1959; C 0.2665 0.5307 0.2917; C 0.3535 0.8100 0.3758; C 0.7148 0.7369 0.2063; C 0.7685 0.0055 0.2931; C 0.4074 0.6640 0.3646; C 0.7421 0.8248 0.3011; H 0.1415 0.3764 0.1150; H 0.2935 0.3889 0.0329; H 0.0785 0.4055 0.9953; H 0.2117 0.6768 0.9427; H 0.4378 0.6760 0.9658; H 0.4050 0.8670 0.0136; H 0.6297 0.2460 0.2528; H 0.4208 0.2366 0.2884; H 0.4694 0.3002 0.1760; H 0.1068 0.8449 0.1101; H 0.1884 0.0692 0.0829; H 0.1163 0.0233 0.1937; H 0.9265 0.6182 0.5726; H 0.0259 0.7454 0.4835; H 0.8871 0.9448 0.5466; H 0.7042 0.7566 0.5784; H 0.6494 0.4125 0.4553; H 0.8075 0.4752 0.3733; H 0.0010 0.5201 0.2070; H 0.1016 0.8456 0.3073; H 0.7203 0.8376 0.0659; H 0.7817 0.1507 0.1667; H 0.2653 0.4025 0.2648; H 0.4336 0.9378 0.4232; H 0.6855 0.5958 0.1862; H 0.7907 0.1088 0.3520"}, "gas": {"Hf(C13H14Si)(NMe2)2": {"search": "The learned potential OrbMol-v2 relaxed 24 shaken starts, with any groups turned, and no other isomer tried. DFT relaxed the shape that it has in the crystal's start, and the potential's lowest. They ended within 0.3 kJ/mol.", "ligand_atoms_at_bonding_distance": "Hf has 10 C and 2 N", "dipole_D": 0.13, "structure_Å": "Hf 0.386 0.478 -0.030; Si -1.596 -2.251 0.107; N 1.546 1.433 1.402; N 0.850 1.765 -1.589; C 2.252 0.945 2.570; C 1.447 2.885 1.477; C 0.102 2.209 -2.748; C 2.255 2.106 -1.771; C -3.497 -3.633 0.321; C -2.768 -3.222 -1.005; C -2.352 -3.427 1.372; C 2.354 -1.196 0.138; C 2.066 -1.081 -1.238; C -1.547 1.673 1.209; C -1.818 1.823 -0.167; C 1.223 -1.777 0.780; C 0.753 -1.578 -1.452; C -1.602 0.287 1.515; C -2.057 0.530 -0.715; C 0.228 -2.052 -0.209; C -1.957 -0.436 0.334; H 2.337 -0.149 2.573; H 1.737 1.239 3.511; H 3.278 1.368 2.629; H 2.457 3.343 1.531; H 0.896 3.221 2.384; H 0.939 3.295 0.592; H -0.964 1.962 -2.670; H 0.483 1.743 -3.684; H 0.188 3.309 -2.889; H 2.853 1.812 -0.895; H 2.377 3.201 -1.910; H 2.692 1.619 -2.671; H -3.924 -4.648 0.309; H -4.318 -2.929 0.526; H -3.391 -2.730 -1.763; H -2.268 -4.089 -1.466; H -1.751 -4.343 1.486; H -2.667 -3.085 2.366; H 3.278 -0.884 0.619; H 2.722 -0.661 -1.996; H -1.309 2.473 1.906; H -1.834 2.766 -0.709; H 1.134 -1.999 1.844; H 0.232 -1.593 -2.410; H -1.402 -0.152 2.493; H -2.297 0.310 -1.755"}}}, "run_times": ["r²SCAN single point on a molecule, to choose its spin, in VASP (47 atoms): 67 s on 16 vCPUs (AMD EPYC).", "rev-vdW-DF2 relaxation of a crystal and its cell in VASP (94 atoms): 1,375 s on 16 vCPUs (AMD EPYC).", "single points on a crystal, up to r²SCAN+rVV10, in VASP (94 atoms): 281 s on 16 vCPUs (AMD EPYC).", "single points on a crystal, up to PBE0, in VASP (94 atoms): 1,163 s on 16 vCPUs (AMD EPYC).", "rev-vdW-DF2 single point on a molecule in its crystal's shape, in VASP (47 atoms): 103 s on 16 vCPUs (AMD EPYC).", "a search of a molecule's shapes, with the learned potential OrbMol-v2 (47 atoms): 300 s on 8 vCPUs (AMD EPYC).", "rev-vdW-DF2 relaxation of a molecule in VASP, 2 runs (47 atoms): 1,380 to 2,351 s each on 16 vCPUs (AMD EPYC).", "single points on a molecule, up to r²SCAN+rVV10, in VASP (47 atoms): 487 s on 16 vCPUs (AMD EPYC).", "single points on a molecule, up to PBE0, in VASP (47 atoms): 256 s on 16 vCPUs (AMD EPYC)."]}